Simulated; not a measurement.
{"formula": "BaPtSbO6", "space_group": "P312", "property": "dielectric response", "method": {"name": "PBEsol+U (U = 2.5 eV on Pt) perturbation theory, at 0 K", "program": "dft", "known_error": "In our tests of PBEsol on magnetic insulators, nearly all with a U, the electronic permittivity was typically 17% above the measured one (17 crystals, whose mean errors ran from 5 to 40%), and the static one typically 15% off, mostly too high, and at worst by about 43% (19, many measured at room temperature), but no tested crystal had a moment on a 4d or 5d metal."}, "notes": ["HSE06, or a U, can also open a gap in a crystal that is really a metal, and an insulator's response then doesn't apply to it.", "The remaining notes are on the crystal's structure and ground state.", "Without a U, r²SCAN can turn an insulating oxide or halide with moments into a metal.", "The magnetic orders were compared without spin–orbit coupling, which is strong on Pt, and can change which is lowest.", "r²SCAN can give a metal moments that are too large, or that the real one lacks, and can choose the wrong order."], "caution": "Some of these results are doubtful; see the notes after them.", "values": {"static_permittivity": null, "electronic_permittivity": null, "ionic_permittivity": null, "refractive_index": null, "principal_refractive_indices": null, "birefringence": null, "reflectance_below_the_gap": null, "electronic_polarisability_Å3_per_formula_unit": null, "static_permittivity_tensor": null, "electronic_permittivity_tensor": null, "born_charges_e": null, "infrared_active_frequencies_cm-1": null, "permittivity_that_each_adds": null, "other_optical_frequencies_cm-1": null, "highest_polar_longitudinal_frequency_cm-1": null}, "structure": {"cell": {"a": 5.289, "c": 5.819}, "sites": [["Ba", "1a", 0, 0, 0], ["Pt", "1d", "1/3", "2/3", 0.5], ["Sb", "1f", "2/3", "1/3", 0.5], ["O", "6l", 0.0025, 0.3797, 0.3097]], "relaxed_in": "r²SCAN", "starting_structure": "a calculated one from the Alexandria database"}, "ground_state": {"method": "r²SCAN", "program": "dft", "energy_above_hull_meV_per_atom": 52, "magnetic_order": "ferromagnetic", "kind_of_order_is_decided_in_this_method": false}, "notes_on_the_results": {"notes": ["No permittivity is given. In r²SCAN the gap is under 0.3 eV, so the crystal was relaxed again in PBEsol+U, with a U of 2.5 eV on Pt. These results are for that crystal, and the structure that is given is the one from which it began. The new cell is 0.9% smaller. In PBEsol+U the crystal has no gap, so it screens a steady field completely.", "The crystal has no gap in r²SCAN, and a separate run found one of 1.09 eV in HSE06. That gap is without spin–orbit coupling, which could narrow or close it.", "The remaining notes are on the crystal's structure and ground state.", "The magnetic order is undecided, since the lowest states are too close to rank with confidence.", "A distortion to a lower symmetry strains the crystal by up to 1.5% and shifts atoms by up to 0.04 Å, which is averaged out in the structure that is given."]}, "run_times": {"this_property": ["PBEsol+U single point, 12 runs (9 atoms, spin-polarised): from 11 s (32 k-points, light settings) to 30 s (60 k-points) on 4 vCPUs (Intel Xeon), summing to 4.0 min.", "PBEsol+U search for the lowest filling of the orbitals, 2 runs (9 atoms, 3×3×3 k-mesh, spin-polarised, light settings): 12 to 14 s each on 4 vCPUs (Intel Xeon).", "PBEsol+U relaxation, 2 runs (9 atoms, spin-polarised): 48 s (700 k-points, 2 steps) and 86 s (256 k-points, 14 steps) on 16 vCPUs (Intel Xeon).", "PBEsol+U single point with band energies, 2 runs (9 atoms, 700 k-points, spin-polarised): 30 s (bands at 54 k-points) and 37 s (bands at 452 k-points) on 16 vCPUs (Intel Xeon).", "Together these used 71 vCPU-minutes."]}}